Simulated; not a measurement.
{"material": "amorphous Sc₀.₉Sn₀.₁O₁.₅₅ on monolayer WS₂", "family": "amorphous insulators on monolayer channels", "design": {"channel": "WS2", "host": "Sc", "guest": "Sn", "share": 0.1, "nitrogen": 0}, "what": "one periodic stack of amorphous Sc₀.₉Sn₀.₁O₁.₅₅ and monolayer WS₂, with two interfaces", "formula": "Sc42Sn5W12H8O77S24", "method": "A stack is periodic, with one perfect trigonal prismatic sheet of 12 formula units between the two faces of a film of the insulator. The film was melted and quenched alone by the learned potential PET-MAD, with every mass set to 25 u, and four hydrogens on each face, which extra anions balance (two H₂O in an oxide). Restraints kept it within 21 Å, the anions apart, and each hydrogen on an anion near its face. That potential, with D3's dispersion, laid the sheet on the film and set the stack's height. Then r²SCAN+rVV10 relaxed its atoms for up to about eight steps at Γ, and r²SCAN at one other k-point lined up the sheet and the film's middle by the potentials at their atoms. The insulator's edges are medians over 6 cells of the glass alone, which PET-MAD quenched and r²SCAN relaxed. They are from PBE0 with 1/ε∞ of exact exchange, in one snapshot of PET-MAD's zero-point and 300 K vibrations. The sheet is cut from the 2H crystal, as r²SCAN+rVV10 relaxes that. Its edges are the free sheet's in HSE06, each moved as spin–orbit coupling moves r²SCAN's. The code is our DFT code, but for the crystal, the spin–orbit shifts and the glass's ε∞, which are VASP's.", "check_against_measurements": {"summary": "This method failed its check, against 20 barriers for holes by photoemission on MoS₂ and WS₂ of one or more layers. A change of insulator was 1.31 eV off (root mean square), where 0.5 was allowed and predicting no change gives 1.28. The values were 1.0 eV off, and the worst, one each of TiO₂ and ZnO, 2.5 eV. Three changes of channel on silica were 0.95 eV off, against 0.57. Six conduction edges by internal photoemission were from 0.4 eV too low to 1.4 eV too high. These figures are from before hydrogen was tethered to the anions in the melt. The channel's gap, which the barrier for electrons subtracts, is unchecked, as are the density, the permittivity and the bonds.", "properties": {}}, "caveats": ["The barriers rest on the dipoles of the film's faces, which the potential and the assumed amount of hydrogen set, and the standard errors leave that out. The potential feels no long-range field, and nothing keeps a film unpolarised. So a stack's barriers are for the film's middle, between faces whose own can differ by 2 eV. An insulator that is grown on a sheet may meet it quite differently, and its screening of the sheet's gap isn't included.", "A stack has a gap if r²SCAN gives it over 0.3 eV at its one k-point. The others are averaged in, and the mean is unsound if they are the majority.", "By our own rule, a cell is partly crystallised if its cations' strongest Bragg peak is over half a perfect crystal's. Glassy ones have 0.15 to 0.4 of it, and some lie between.", "The hybrid's gaps of these glasses can miss those of real films by about 2 eV either way. Silica's is 9.9 eV against a measured 8.9 (Afanas'ev and Stesmans, 2000).", "The quick quench leaves defects in some films, such as molecules of water, or silicon with under four anions."], "this_stack": {"electron_barrier_ev": 2.597, "hole_barrier_ev": 0.729, "r2scan_gap_at_one_k_point_ev": 1.626}, "mean_of_all_stacks": {"electron_barrier_ev": 2.176, "hole_barrier_ev": 1.15, "percent_with_a_gap": 75.0}, "partly_crystallised": false, "strongest_bragg_peak_of_the_cations": 0.373, "closest_pair_across_without_hydrogen": {"atoms": "S–O", "angstrom": 2.82}, "hydrogens_on_no_anion": 0, "oxygens_with_two_or_more_hydrogens": 0, "quench_ps": 14.7, "structure_from_learned_potential": {"lattice_angstrom": [[10.97, 0.0, 0.0], [-5.485, 9.5, 0.0], [0.0, 0.0, 22.266]], "sites_fractional": [["W", 0.1759, 0.6602, 0.0694], ["S", 0.8393, 0.3248, 0.001], ["S", 0.8417, 0.3279, 0.141], ["W", 0.3414, 0.993, 0.0698], ["S", 0.0076, 0.6586, 0.999], ["S", 0.0092, 0.6636, 0.1376], ["W", 0.1744, 0.1592, 0.0686], ["S", 0.8415, 0.8277, 0.9977], ["S", 0.8423, 0.8268, 0.1378], ["W", 0.3409, 0.4935, 0.069], ["S", 0.0082, 0.161, 0.9983], ["S", 0.0082, 0.1589, 0.1389], ["W", 0.508, 0.8274, 0.0694], ["S", 0.1738, 0.4933, 0.999], ["S", 0.1756, 0.4941, 0.1396], ["W", 0.5092, 0.3282, 0.0703], ["S", 0.1772, 0.9942, 0.9979], ["S", 0.1743, 0.9932, 0.1391], ["W", 0.6757, 0.6603, 0.0683], ["S", 0.3428, 0.3274, 0.9995], ["S", 0.3395, 0.3262, 0.1386], ["W", 0.842, 0.9945, 0.0688], ["S", 0.5081, 0.6608, 0.9986], ["S", 0.5099, 0.6601, 0.1378], ["W", 0.6747, 0.1598, 0.072], ["S", 0.3414, 0.8272, 0.9991], ["S", 0.3418, 0.8267, 0.1398], ["W", 0.8396, 0.4933, 0.07], ["S", 0.5108, 0.161, 0.0015], ["S", 0.5064, 0.1604, 0.1414], ["W", 0.0092, 0.829, 0.0674], ["S", 0.6751, 0.4928, 0.9992], ["S", 0.6747, 0.4962, 0.1402], ["W", 0.0084, 0.3263, 0.0699], ["S", 0.6742, 0.9962, 1.0], ["S", 0.6748, 0.9915, 0.1408], ["O", 0.1432, 0.2857, 0.2664], ["O", 0.9069, 0.4493, 0.4643], ["O", 0.4416, 0.0267, 0.6463], ["Sc", 0.0297, 0.961, 0.5917], ["O", 0.465, 0.0834, 0.8625], ["Sc", 0.03, 0.9254, 0.7431], ["O", 0.4184, 0.6312, 0.4736], ["O", 0.8711, 0.3117, 0.3389], ["O", 0.612, 0.3511, 0.288], ["Sc", 0.4911, 0.9828, 0.7856], ["O", 0.2255, 0.295, 0.3717], ["O", 0.8388, 0.6637, 0.8799], ["O", 0.0236, 0.7392, 0.3281], ["O", 0.1456, 0.9189, 0.6616], ["O", 0.9052, 0.9738, 0.6969], ["O", 0.498, 0.1726, 0.7501], ["Sc", 0.6125, 0.5196, 0.3263], ["O", 0.9057, 0.5163, 0.2605], ["Sc", 0.8034, 0.0063, 0.5032], ["Sc", 0.8408, 0.3102, 0.533], ["Sc", 0.571, 0.764, 0.4184], ["Sc", 0.9226, 0.7541, 0.408], ["Sc", 0.2072, 0.0389, 0.4753], ["O", 0.5983, 0.1058, 0.3033], ["Sc", 0.0194, 0.643, 0.5121], ["O", 0.869, 0.7608, 0.6105], ["O", 0.9278, 0.1876, 0.7599], ["Sc", 0.9434, 0.1746, 0.6564], ["O", 0.8266, 0.0055, 0.5957], ["O", 0.723, 0.4849, 0.6754], ["Sc", 0.4934, 0.1945, 0.3528], ["Sc", 0.7023, 0.4226, 0.4494], ["O", 0.6775, 0.7899, 0.5078], ["O", 0.6701, 0.0222, 0.8373], ["O", 0.4446, 0.8793, 0.5396], ["Sc", 0.4484, 0.8562, 0.2976], ["O", 0.6595, 0.7488, 0.7328], ["O", 0.6421, 0.2127, 0.4197], ["Sn", 0.6628, 0.1589, 0.8962], ["O", 0.3875, 0.0846, 0.534], ["O", 0.9709, 0.9967, 0.8141], ["Sc", 0.4118, 0.6786, 0.5626], ["O", 0.7937, 0.5463, 0.3759], ["O", 0.2985, 0.2395, 0.8556], ["Sc", 0.1154, 0.2641, 0.5294], ["O", 0.0217, 0.0381, 0.5094], ["O", 0.4688, 0.5734, 0.3666], ["O", 0.21, 0.1726, 0.7339], ["O", 0.2806, 0.4636, 0.5891], ["Sn", 0.468, 0.2897, 0.5534], ["O", 0.3107, 0.1235, 0.2982], ["Sc", 0.4923, 0.2696, 0.827], ["O", 0.6101, 0.9589, 0.7241], ["Sc", 0.7311, 0.1071, 0.3665], ["O", 0.2982, 0.7119, 0.6404], ["O", 0.0966, 0.9607, 0.3956], ["O", 0.1458, 0.5065, 0.3585], ["Sn", 0.8181, 0.8893, 0.3095], ["Sc", 0.2229, 0.8679, 0.3656], ["O", 0.6839, 0.3502, 0.8719], ["O", 0.3498, 0.7761, 0.7746], ["O", 0.9229, 0.0906, 0.3498], ["O", 0.5458, 0.47, 0.5027], ["O", 0.0583, 0.5781, 0.7025], ["O", 0.448, 0.4565, 0.2614], ["O", 0.6896, 0.1047, 0.5346], ["Sc", 0.1238, 0.5161, 0.6196], ["O", 0.1028, 0.7026, 0.4256], ["Sc", 0.2682, 0.3489, 0.6618], ["Sn", 0.8205, 0.5288, 0.816], ["O", 0.9524, 0.5376, 0.5909], ["O", 0.1044, 0.3716, 0.6887], ["Sc", 0.0042, 0.401, 0.7613], ["O", 0.7656, 0.7877, 0.3887], ["Sc", 0.5192, 0.0393, 0.4763], ["Sc", 0.6108, 0.0157, 0.6146], ["Sc", 0.3802, 0.4253, 0.4397], ["Sc", 0.3267, 0.0952, 0.6909], ["O", 0.3958, 0.5173, 0.7173], ["Sc", 0.2922, 0.8767, 0.588], ["Sc", 0.128, 0.115, 0.3216], ["O", 0.1314, 0.386, 0.8279], ["O", 0.426, 0.2877, 0.642], ["Sc", 0.1137, 0.1986, 0.8031], ["Sc", 0.295, 0.4728, 0.3087], ["O", 0.7516, 0.6923, 0.2714], ["Sc", 0.7373, 0.826, 0.6471], ["O", 0.201, 0.6426, 0.5319], ["Sc", 0.6726, 0.2864, 0.695], ["O", 0.994, 0.944, 0.2644], ["Sn", 0.5886, 0.5459, 0.7084], ["O", 0.9368, 0.7122, 0.7511], ["O", 0.0238, 0.5673, 0.8243], ["O", 0.3617, 0.0341, 0.4168], ["O", 0.2943, 0.25, 0.501], ["Sc", 0.0403, 0.2992, 0.3942], ["Sc", 0.938, 0.7148, 0.2517], ["O", 0.6124, 0.4707, 0.7883], ["O", 0.3807, 0.7913, 0.3824], ["Sc", 0.9695, 0.5314, 0.3524], ["Sc", 0.1428, 0.7186, 0.7683], ["Sc", 0.4476, 0.7359, 0.7057], ["Sc", 0.7019, 0.642, 0.5434], ["O", 0.5556, 0.8139, 0.6267], ["O", 0.9243, 0.2045, 0.4686], ["O", 0.8042, 0.3665, 0.7634], ["O", 0.367, 0.6594, 0.2573], ["O", 0.8452, 0.652, 0.4857], ["O", 0.2258, 0.9419, 0.7795], ["O", 0.6696, 0.3425, 0.5415], ["Sc", 0.7553, 0.3117, 0.2671], ["Sc", 0.2392, 0.6179, 0.4401], ["O", 0.9954, 0.3141, 0.5813], ["Sc", 0.7867, 0.9844, 0.7742], ["O", 0.2956, 0.89, 0.2824], ["O", 0.5932, 0.6071, 0.6212], ["O", 0.1261, 0.8681, 0.5375], ["O", 0.6484, 0.9008, 0.3131], ["O", 0.1825, 0.4103, 0.4616], ["O", 0.121, 0.1693, 0.6158], ["O", 0.5166, 0.3661, 0.3961], ["O", 0.7658, 0.2048, 0.6514], ["Sc", 0.9213, 0.6326, 0.6606], ["O", 0.6484, 0.9692, 0.4347], ["H", 0.4276, 0.366, 0.2463], ["H", 0.084, 0.2698, 0.2323], ["H", 0.4358, 0.6506, 0.2335], ["H", 0.3043, 0.0373, 0.2787], ["H", 0.2509, 0.9855, 0.8188], ["H", 0.7475, 0.6517, 0.8883], ["H", 0.2038, 0.4672, 0.8479], ["H", 0.2911, 0.2459, 0.8986]]}, "structure_after_r2scan": {"lattice_angstrom": [[10.97, 0.0, 0.0], [-5.485, 9.5, 0.0], [0.0, 0.0, 22.266]], "sites_fractional": [["W", 0.1907, 0.6567, 0.068], ["S", 0.8559, 0.3214, 0.9979], ["S", 0.8556, 0.3232, 0.1388], ["W", 0.3565, 0.9899, 0.068], ["S", 0.0235, 0.6557, 0.9968], ["S", 0.0234, 0.659, 0.1371], ["W", 0.189, 0.1554, 0.0673], ["S", 0.856, 0.8241, 0.9963], ["S", 0.8572, 0.8229, 0.137], ["W", 0.3558, 0.4897, 0.0683], ["S", 0.0231, 0.1568, 0.9966], ["S", 0.0229, 0.155, 0.1381], ["W", 0.5228, 0.823, 0.068], ["S", 0.1897, 0.4898, 0.9975], ["S", 0.1897, 0.4896, 0.1389], ["W", 0.5244, 0.3244, 0.0688], ["S", 0.1915, 0.9906, 0.9962], ["S", 0.1892, 0.9893, 0.138], ["W", 0.6902, 0.6563, 0.0673], ["S", 0.3579, 0.324, 0.9981], ["S", 0.3543, 0.3214, 0.1379], ["W", 0.8567, 0.9903, 0.0674], ["S", 0.5224, 0.6561, 0.9972], ["S", 0.5245, 0.6561, 0.1377], ["W", 0.6891, 0.1553, 0.0689], ["S", 0.3566, 0.8233, 0.9972], ["S", 0.3572, 0.8241, 0.1385], ["W", 0.8553, 0.4903, 0.0676], ["S", 0.524, 0.1577, 0.999], ["S", 0.5227, 0.1565, 0.1397], ["W", 0.024, 0.8244, 0.066], ["S", 0.6894, 0.4906, 0.9976], ["S", 0.6905, 0.4914, 0.1392], ["W", 0.0238, 0.3226, 0.0682], ["S", 0.6888, 0.9896, 0.9978], ["S", 0.6901, 0.9888, 0.1391], ["O", 0.1392, 0.2898, 0.2594], ["O", 0.913, 0.4536, 0.4582], ["O", 0.4645, 0.0554, 0.6519], ["Sc", 0.0323, 0.9588, 0.5916], ["O", 0.4866, 0.0986, 0.8641], ["Sc", 0.024, 0.9184, 0.7376], ["O", 0.4226, 0.6501, 0.4669], ["O", 0.8668, 0.3137, 0.3387], ["O", 0.6075, 0.3494, 0.2886], ["Sc", 0.4444, 0.9672, 0.7903], ["O", 0.2173, 0.2999, 0.3708], ["O", 0.8581, 0.6739, 0.8806], ["O", 0.0212, 0.7407, 0.3277], ["O", 0.1572, 0.9301, 0.6596], ["O", 0.9005, 0.9661, 0.6913], ["O", 0.4718, 0.1751, 0.7575], ["Sc", 0.6059, 0.5171, 0.3242], ["O", 0.9006, 0.518, 0.2593], ["Sc", 0.7947, 0.9977, 0.5033], ["Sc", 0.8473, 0.3218, 0.5309], ["Sc", 0.5502, 0.7697, 0.4001], ["Sc", 0.9175, 0.7591, 0.4063], ["Sc", 0.2059, 0.038, 0.4743], ["O", 0.5947, 0.1043, 0.3029], ["Sc", 0.023, 0.6567, 0.512], ["O", 0.8771, 0.7572, 0.6088], ["O", 0.9212, 0.1743, 0.756], ["Sc", 0.9475, 0.1736, 0.6557], ["O", 0.8184, 0.0119, 0.5951], ["O", 0.7022, 0.4454, 0.6907], ["Sc", 0.4897, 0.1953, 0.3532], ["Sc", 0.7036, 0.4236, 0.4453], ["O", 0.6636, 0.784, 0.5346], ["O", 0.7044, 0.0321, 0.8514], ["O", 0.4518, 0.8902, 0.5466], ["Sc", 0.4461, 0.8693, 0.2892], ["O", 0.6582, 0.7558, 0.7351], ["O", 0.6408, 0.2136, 0.4192], ["Sn", 0.697, 0.1969, 0.871], ["O", 0.3896, 0.0911, 0.5353], ["O", 0.962, 0.9823, 0.8103], ["Sc", 0.4335, 0.693, 0.5569], ["O", 0.7901, 0.552, 0.3741], ["O", 0.2895, 0.2401, 0.856], ["Sc", 0.1022, 0.251, 0.5259], ["O", 0.0117, 0.028, 0.509], ["O", 0.4614, 0.5698, 0.3625], ["O", 0.1953, 0.1625, 0.7336], ["O", 0.2996, 0.4977, 0.5956], ["Sn", 0.4639, 0.295, 0.5511], ["O", 0.3092, 0.1325, 0.2984], ["Sc", 0.4861, 0.2785, 0.8331], ["O", 0.5877, 0.9614, 0.7409], ["Sc", 0.7273, 0.1091, 0.3678], ["O", 0.2766, 0.7265, 0.6562], ["O", 0.0954, 0.966, 0.3935], ["O", 0.1437, 0.5102, 0.3584], ["Sn", 0.8152, 0.8931, 0.3106], ["Sc", 0.2213, 0.8709, 0.3629], ["O", 0.6908, 0.3697, 0.8861], ["O", 0.3313, 0.7577, 0.7807], ["O", 0.9181, 0.0971, 0.3466], ["O", 0.5261, 0.4788, 0.5064], ["O", 0.0163, 0.5421, 0.6968], ["O", 0.4391, 0.4492, 0.2598], ["O", 0.6911, 0.1186, 0.5339], ["Sc", 0.1242, 0.5227, 0.6181], ["O", 0.1046, 0.7116, 0.4261], ["Sc", 0.2729, 0.3627, 0.6602], ["Sn", 0.8244, 0.5343, 0.817], ["O", 0.9425, 0.53, 0.5842], ["O", 0.106, 0.3723, 0.6897], ["Sc", 0.9871, 0.3838, 0.7597], ["O", 0.7625, 0.8011, 0.3928], ["Sc", 0.5183, 0.0439, 0.4782], ["Sc", 0.6167, 0.0201, 0.6121], ["Sc", 0.3757, 0.4307, 0.4382], ["Sc", 0.3255, 0.1118, 0.6885], ["O", 0.3994, 0.5159, 0.7223], ["Sc", 0.2929, 0.8827, 0.5945], ["Sc", 0.1242, 0.1196, 0.321], ["O", 0.0964, 0.3625, 0.8329], ["O", 0.4158, 0.292, 0.6381], ["Sc", 0.1003, 0.1869, 0.8025], ["Sc", 0.2875, 0.4746, 0.3054], ["O", 0.7483, 0.6959, 0.2738], ["Sc", 0.7325, 0.8207, 0.6404], ["O", 0.2057, 0.6546, 0.535], ["Sc", 0.6499, 0.2433, 0.7043], ["O", 0.9897, 0.946, 0.2646], ["Sn", 0.5933, 0.5485, 0.7168], ["O", 0.9233, 0.7014, 0.7444], ["O", 0.0203, 0.5617, 0.8151], ["O", 0.3601, 0.0335, 0.4171], ["O", 0.2867, 0.2476, 0.4978], ["Sc", 0.0363, 0.306, 0.3956], ["Sc", 0.9361, 0.7178, 0.2515], ["O", 0.6171, 0.4818, 0.7992], ["O", 0.3762, 0.7956, 0.3739], ["Sc", 0.9662, 0.5337, 0.3527], ["Sc", 0.1379, 0.706, 0.7515], ["Sc", 0.4442, 0.7347, 0.7125], ["Sc", 0.7017, 0.6304, 0.5453], ["O", 0.5472, 0.8136, 0.6352], ["O", 0.9208, 0.199, 0.4688], ["O", 0.7742, 0.3206, 0.7851], ["O", 0.3754, 0.6666, 0.2544], ["O", 0.8442, 0.6566, 0.4838], ["O", 0.2161, 0.9245, 0.7793], ["O", 0.6711, 0.3633, 0.5373], ["Sc", 0.7524, 0.3141, 0.2666], ["Sc", 0.2326, 0.6203, 0.4413], ["O", 0.0007, 0.3208, 0.5797], ["Sc", 0.7771, 0.9734, 0.7741], ["O", 0.2887, 0.8964, 0.2775], ["O", 0.6154, 0.5988, 0.6298], ["O", 0.1329, 0.8733, 0.5384], ["O", 0.6383, 0.8947, 0.3154], ["O", 0.1805, 0.4162, 0.4638], ["O", 0.1226, 0.1736, 0.6124], ["O", 0.5148, 0.3684, 0.3974], ["O", 0.7701, 0.2002, 0.6575], ["Sc", 0.8835, 0.5963, 0.6567], ["O", 0.6414, 0.9655, 0.4372], ["H", 0.4145, 0.3547, 0.2486], ["H", 0.0453, 0.2723, 0.2526], ["H", 0.452, 0.6584, 0.2371], ["H", 0.3002, 0.047, 0.2774], ["H", 0.2067, 0.9545, 0.8192], ["H", 0.7953, 0.7106, 0.8745], ["H", 0.1545, 0.4491, 0.8541], ["H", 0.2862, 0.2756, 0.8953]]}, "definitions": "The barrier for holes is the channel's valence edge less the insulator's, and that for electrons is the insulator's conduction edge less the channel's. By our own rule, the glass's valence edge passes over one filled level for every 20 anions, which in oxides usually puts it 0.2 to 0.7 eV under the highest, and with nitrogen can put it further. Its conduction edge passes over up to as many empty levels that are spread over fewer than ten atoms.", "run_times": ["r²SCAN and HSE06 on the channel in our DFT code, 2 runs (3 to 12 atoms): 22 to 28 s each on 16 vCPUs (AMD EPYC, Intel Xeon).", "melt, quench and vibrations of the glass with PET-MAD, 6 runs (107 atoms): 2,195 to 3,935 s each on 4 vCPUs (AMD EPYC).", "r²SCAN relaxation of the glass in our DFT code, 6 runs (107 atoms): 68 to 383 s each on 16 vCPUs (AMD EPYC).", "levels of the glass in our DFT code, once with HSE06 and twice with dielectric-dependent PBE0, 6 runs (107 atoms): 268 to 546 s each on 16 vCPUs (AMD EPYC, Intel Xeon).", "melt and quench of the film with PET-MAD, 16 runs (132 atoms): 838 to 2,862 s each on 4 vCPUs (AMD EPYC, Intel Xeon).", "relaxation of the sheet on the film with PET-MAD and D3, 16 runs (168 atoms): 431 to 943 s each on 4 vCPUs (AMD EPYC).", "r²SCAN+rVV10 relaxation of the stack in our DFT code, 16 runs (168 atoms): 78 to 245 s each on 16 vCPUs (AMD EPYC, Intel Xeon)."]}